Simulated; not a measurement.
{"formula": "Ba2Fe2Ti4O13", "space_group": "C2/m", "property": "orbital make-up of the electronic states", "method": {"name": "r²SCAN+U (U = 2.5 eV on Fe and 1.4 eV on Ti), with Löwdin's projections of the states", "program": "our DFT code", "known_error": "In our tests on eleven compounds of Cr to Ni, VASP's U, which acts on other orbitals than our DFT code's, gave the d states 1 to 9 points more of the valence edge, in one made the lowest empty state another band's, and moved the d states' centre up by up to 0.4 eV and the anion's p down by up to 0.6 in the five where those were compared, while another choice of orbitals often changes a share by 10 to 60% of itself."}, "notes": ["Our DFT code projects the states on free atoms' orbitals, made orthogonal by Löwdin's method, and our own script averages over energy, so counts and shares are approximate.", "A shell's centre is the mean energy of the middle 80% of its filled states, over all its element's atoms, and its marks are the means around their 10% and 90% points. Its count includes its share of the bonds, so a formally empty shell has one too.", "What a shell has below the lowest energy that is counted, as in the 2s bands of N, O and F, is left out, so its count can be short.", "Energies are from the valence-band top, and states are counted down to −12 eV, or −17 for Ba 5p. A shell may have gaps between its marks, so its centre is a mean and needn't be a level. Weight in a distant band can pull a mark far out, and the centre too.", "The U lowers the filled states of the shell that it acts on and raises the empty ones, so these figures depend on its size.", "The shares of the highest filled and the lowest empty state are means over any states that are degenerate with them. Those within 0.3 eV can differ, since a flatter band nearby can outweigh that state.", "The rest of the states lies in shells that aren't named, such as most elements' outer s, or in no orbital, as between the atoms. Most metals' empty p shells aren't projected on, so their neighbours' counts and shares take in part of that weight.", "The empty d shell of Ba is projected on for the shares, and not for the counts.", "The d shell of Ba is wide enough to take in part of the neighbours' states, so its weight in the filled states can be too high.", "These states are calculated without spin–orbit coupling, which would split Ba 5p.", "The remaining notes are on the crystal's structure and ground state.", "In our tests on oxides, the gap in r²SCAN with a U missed measured ones by 0.5 eV on average, and was about as often too wide as too narrow.", "r²SCAN+U can choose the wrong magnetic order, or give one to a crystal that really has none."], "values": {"filled_shells": {"Ba 5p": {"electrons_per_atom": 5.9, "centre_eV": -10.55, "lower_mark_eV": -10.7, "upper_mark_eV": -9.5}, "Fe 3d": {"electrons_per_atom": 5.7, "centre_eV": -5.36, "lower_mark_eV": -6.4, "upper_mark_eV": -1.4}, "Ti 3d": {"electrons_per_atom": 1.9, "centre_eV": -3.06, "lower_mark_eV": -4.5, "upper_mark_eV": -1.4}, "O 2p": {"electrons_per_atom": 5.0, "centre_eV": -2.32, "lower_mark_eV": -4.5, "upper_mark_eV": -0.6}}, "shares_within_0.3_eV_of_the_valence_band_top_percent": {"O 2p": 80, "Fe 3d": 14, "Ti 3d": 3, "Ba 5d": 1, "the rest": 3}, "shares_within_0.3_eV_of_the_conduction_band_bottom_percent": {"Fe 3d": 72, "Ti 3d": 18, "O 2p": 8, "Ba 5d": 1, "the rest": 1}, "shares_of_the_highest_filled_state_percent": {"O 2p": 83, "Fe 3d": 13, "Ti 3d": 1, "Ba 5d": 1, "the rest": 2}, "shares_of_the_lowest_empty_state_percent": {"Fe 3d": 54, "Ti 3d": 38, "O 2p": 6, "Ba 5d": 1, "the rest": 1}}, "structure": {"cell": {"a": 15.257, "b": 3.893, "c": 9.161, "beta": 98.69}, "sites": [["Ba", "4i", 0.4499, 0, 0.2314], ["Fe", "4i", 0.2408, 0, 0.7673], ["Ti", "4i", 0.1212, 0, 0.0898], ["Ti", "4i", 0.168, 0, 0.4378], ["O", "2a", 0, 0, 0], ["O", "4i", 0.0708, 0, 0.299], ["O", "4i", 0.1286, 0, 0.6148], ["O", "4i", 0.1642, 0, 0.9151], ["O", "4i", 0.2354, 0, 0.2404], ["O", "4i", 0.2992, 0, 0.569], ["O", "4i", 0.3683, 0, 0.8874]], "relaxed_in": "r²SCAN+U (U = 2.5 eV on Fe and 1.4 eV on Ti)", "starting_structure": "a calculated one from the Alexandria database"}, "ground_state": {"method": "r²SCAN+U", "program": "our DFT code", "energy_above_hull_meV_per_atom": 7, "magnetic_order": "antiferromagnetic"}, "notes_on_the_results": {"notes": ["The highest energy at which Ba 5p holds most of the states is −10.25 eV, and the next band begins 3.65 eV above that."]}, "run_times": {"this_property": ["Our DFT code, r²SCAN+U single point with density of states, 2 runs (42 atoms, 48 k-points, 384-point k-mesh for the density of states, spin-polarised): 5.4 to 8.0 min each on 16 vCPUs (AMD EPYC).", "Of these, the runs added for the analysis of the shells (methods run: r²SCAN+U) used 2.1 vCPU-hours.", "Of these, the runs added for the analysis of the band edges (methods run: r²SCAN+U) used 86 vCPU-minutes.", "A calculation may also rest on runs that weren't added for it."]}}